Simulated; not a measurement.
{"formula": "Y3AuC2", "space_group": "P6_3/mmc", "property": "orbital make-up of the electronic states", "method": {"name": "r²SCAN, with Löwdin's projections of the states", "program": "our DFT code", "known_error": "In our tests on 61 crystals, our DFT code and VASP agreed within 0.05 eV on a centre and 1 point on a share nine times in ten, but another choice of orbitals often changes a share by 10 to 60% of itself, and typically moves a centre by 0.1 eV, or by 0.3 for an early metal's d and 0.7 for a metal's p."}, "notes": ["Our DFT code projects the states on free atoms' orbitals, made orthogonal by Löwdin's method, and our own script averages over energy, so counts and shares are approximate.", "A shell's centre is the mean energy of the middle 80% of its filled states, over all its element's atoms, and its marks are the means around their 10% and 90% points. Its count includes its share of the bonds, so a formally empty shell has one too.", "Energies are from the Fermi level, and states are counted down to −12 eV, or −17 for Y 4d and C 2p. A shell may have gaps between its marks, so its centre is a mean and needn't be a level. Weight in a distant band can pull a mark far out, and the centre too.", "Densities of states are of both spins, and are converged to about 5%, except beside narrow peaks and in dips. Those at the Fermi level are averaged over about 0.1 eV, so beside a steep edge they take in its tail.", "The rest of the states lies in shells that aren't named, such as most elements' outer s, or in no orbital, as between the atoms. Most metals' empty p shells aren't projected on, so their neighbours' counts and shares take in part of that weight.", "The d shell of Y is wide enough to take in part of the neighbours' states, so its weight in the filled states and at the Fermi level can be too high.", "These states are calculated without spin–orbit coupling, which would split Au 5d."], "caution": "The crystal's structure or ground state is in some doubt; see the notes after the results.", "values": {"filled_shells": {"Y 4d": {"electrons_per_atom": 1.9, "centre_eV": null, "lower_mark_eV": null, "upper_mark_eV": -0.5}, "Au 5d": {"electrons_per_atom": 9.7, "centre_eV": -4.66, "lower_mark_eV": -5.0, "upper_mark_eV": -3.9}, "C 2p": {"electrons_per_atom": 3.4, "centre_eV": -1.0, "lower_mark_eV": -2.2, "upper_mark_eV": -0.4}}, "states_at_the_fermi_level_per_eV_per_atom": 0.076, "mean_states_per_eV_per_atom_in_ranges_from_the_fermi_level": {"−1.5 to 0 eV": 1.01, "−0.3 to 0 eV": 0.42, "0 to 0.3 eV": 0.073, "0 to 1.5 eV": 0.4}, "shares_at_the_fermi_level_percent": {"C 2p": 52, "Y 4d": 32, "Au 5d": 1, "the rest": 15}, "states_at_the_fermi_level_per_eV_per_atom_of_its_element": {"Y 4d": 0.048, "Au 5d": 0.004, "C 2p": 0.12}}, "structure": {"cell": {"a": 3.654, "c": 20.132}, "sites": [["Y", "2a", 0, 0, 0], ["Y", "4f", "1/3", "2/3", 0.1361], ["Au", "2b", 0, 0, 0.25], ["C", "4f", "1/3", "2/3", 0.5785]], "relaxed_in": "r²SCAN", "starting_structure": "a calculated one from the Open Quantum Materials Database"}, "ground_state": {"method": "r²SCAN", "program": "our DFT code", "energy_above_hull_meV_per_atom": 72, "magnetic_order": "none"}, "notes_on_the_results": {"notes": ["Part of Y 4d lies far down, among the s bands, which pull its lower mark down to −7.8 eV, and can pull its centre too, which comes out at −2.11 eV, so neither is given as a value.", "Within 1.5 eV of the Fermi level the density of states, per eV and atom and averaged over about 0.1 eV, is highest (2.80) at −0.75 eV. It stays above half of that from −0.97 to −0.63 eV. Within 1.5 eV of the Fermi level it is lowest (0.046) at +0.05 eV.", "The remaining notes are on the crystal's structure and ground state.", "The ground state's bands, in r²SCAN, touch or overlap only slightly, and that functional can close a real gap."]}, "run_times": {"this_property": ["Our DFT code, r²SCAN single point with density of states (12 atoms, 363 k-points, 1,764-point k-mesh for the density of states): 13 s on 16 vCPUs (AMD EPYC)."]}}